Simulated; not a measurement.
{"formula": "SnTaNbO6", "space_group": "P-31c", "property": "Mössbauer parameters", "of": {"nucleus": "119Sn"}, "method": {"name": "r²SCAN", "program": "dft", "known_error": "In our tests its isomer shifts missed 27 measured ones by 0.12 mm/s on average, and its splittings were typically a quarter off, and too large for tin(II)."}, "notes": ["The parameters are for atoms at rest. Velocities are for the γ ray of 23.87 keV. The splitting has the sign of eQVzz, for the excited level's tabulated quadrupole moment Q of −132 mb (Stone, IAEA, INDC(NDS)-0833, 2021).", "The isomer shift is against CaSnO₃ or SnO₂, from the density at the nucleus by a straight line that is fitted to the measured shifts of 27 sites. How well it ranks similar crystals hasn't been tested.", "Spin–orbit coupling is left out, which can move the gradients at and beside Sn and Ta. In our tests it moved some heavy elements' by next to nothing, and Bi's in Bi₂Se₃ by over half.", "The remaining notes are on the crystal's structure and ground state.", "The gap in r²SCAN is typically 20 to 30% too narrow, by our tests."], "values": {"sites": {"Sn": {"isomer_shift_mm_per_s": 4.4, "quadrupole_splitting_mm_per_s": 0.16, "Vzz_1e21_V_per_m2": -1.9, "asymmetry": 0, "Vzz_axis": "along c"}}}, "structure": {"cell": {"a": 5.313, "c": 10.316}, "sites": [["Sn", "2b", 0, 0, 0], ["Ta", "2c", "1/3", "2/3", 0.25], ["Nb", "2d", "2/3", "1/3", 0.25], ["O", "12i", 0.0005, 0.3788, 0.1441]], "relaxed_in": "r²SCAN", "starting_structure": "a calculated one from the Alexandria database"}, "ground_state": {"method": "r²SCAN", "program": "dft", "energy_above_hull_meV_per_atom": 96, "magnetic_order": "none"}, "notes_on_the_results": {"notes": ["By Löwdin's projections, Sn's valence shell holds 1.90 s and 1.01 p electrons, of which the p orbital along the axis of Vzz holds 0.35 electrons, and the two across it 0.33 each on average. These counts move charge from anions to cations, so they compare only between sites with like neighbours, and to about 0.03 electron. In our tests an imbalance of under 0.2 electron followed the gradient poorly. In a few test crystals an s electron was worth about +3.6 mm/s of shift, and a p electron −0.4."]}, "run_times": {"this_property": ["r²SCAN single point with electric field gradients (18 atoms, 196 k-points): 12 s on 4 vCPUs (AMD EPYC).", "r²SCAN single point (18 atoms, 196 k-points): 18 s on 4 vCPUs (AMD EPYC).", "Together these used 2.0 vCPU-minutes."]}}